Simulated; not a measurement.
{"title": "The resistivity that dilute Mg adds to Ir", "method": "Plane-wave PAW DFT in our DFT code, at 570 eV with a Fermi–Dirac smearing of 0.1 eV. In a small cell of 64 sites, r²SCAN relaxed each defect from one or more shaken starts with no symmetry, and the lowest end was searched for lower electronic and magnetic states in each functional but LAK, which is run without spin, and only where r²SCAN finds no moment. A moment that gains under 0.01 eV is dropped. That form, and up to two within 0.2 eV of it, were then relaxed with their symmetry held in a large cell of 216 sites at the crystal's own lattice, which chose between them. The resistivity is that of a lone defect in the infinite metal, to all orders in the large cell's self-consistent potential (on 4×4×4 k-points), and is averaged over its equivalent sites and orientations. One at.% is one defect for each 100 of the crystal's atoms. PBEsol, RPBE and LAK take the same structure, scaled to their own volume of the crystal. It's the cold, dilute limit, with no phonons, clusters or Kondo effect, and with no spin–orbit coupling unless that is named.", "our tests": "In our r²SCAN tests on about ten symmetric defects in six good metals, a denser mesh or a smearing of 0.04 eV changed the resistivity by at most 2%, and a cell of half the size by at most 4% (or 5% for one very weak scatterer). On 28 impurities' places, about twice as many fresh starts of the same kinds found nothing lower by more than about 0.01 eV, but other kinds of start often did. The functionals' spread is no bound on the error. Where H, B, C, N, O, F, P, S, Cl or Ar stands for a host atom, it was also searched from farther off that site. That found a lower form or pair at about one site in five, as their records say. Other guests had that search only in a few roomy hosts. About 600 of the searched sites also had a wider search in VASP, which led to a still lower form or pair at about 4% of them, so some of the rest probably have one too.", "lab check": "This method passed its lab check on elemental metals. The main method differed from the measured residual resistivities of 67 solutes and vacancies, in 12 elemental metals, by 30% on average, where our limit for passing is 35%. The 6 vacancies were off by a factor of 1.6 on average (5 too high), and the 12 solutes in cobalt by a factor of 1.6 on average (11 too low). The worst was a magnetic solute, too low by a factor of 4.9 in r²SCAN, but within a quarter in three other functionals. The main method differed from 6 less certain values, among them Ru's only two, by a factor of 2.3 on average. We found no measurement for Rh, Ir or a compound.", "host": {"formula": "Ir", "structure": "fcc", "space group": "Fm-3m (225)", "a, b and c in r²SCAN, Å": [3.846, 3.846, 3.846]}, "defects": [{"defect": "Mg on the Ir site", "the added resistivity in the dilute limit, in µΩ·cm per at.%, as a mean over directions": {"r²SCAN": 3.83, "PBEsol": 3.8, "RPBE": 3.84, "LAK": 3.93}, "the methods' range, as % of their mean": 3, "that resistivity from the small cell, in r²SCAN": {"relaxed": 3.87, "with the host's atoms left on their sites": 3.81, "relaxed, with spin–orbit coupling": 4.49}, "the relaxed defect, in r²SCAN": {"nearest atoms' distances from it, Å (and those of their sites in the perfect crystal)": ["12 Ir at 2.73 (2.72)"], "largest move of a host atom, Å": 0.02, "swelling of the crystal at a fixed number of sites, Å³, from the stress": 0.6, "Bader charge, e": 1.65}, "search": {"starts": 1}, "doubts": ["Some of these results are doubtful; see the notes after them."], "notes_on_the_results": {"doubts": ["Spin–orbit coupling, which these values lack, raises the small cell's by 16%."]}}], "series": ["The resistivity of Mg in place of an atom in conductors for wiring", "The resistivity of foreign atoms on the Ir site of Ir"], "structures, in r²SCAN": {"crystal": {"primitive vectors, Å": [[0.0, 1.9228, 1.9228], [1.9228, 0.0, 1.9228], [1.9228, 1.9228, 0.0]], "atoms, Å": ["Ir 0 0 0"], "supercell, in primitive vectors": [[6, 0, 0], [0, 6, 0], [0, 0, 6]]}, "Mg on the Ir site": {"place in the crystal, Å": [0.0, 0.0, 0.0], "nearest atoms, from there": ["Mg 0 0 0", "Ir 1.929 1.929 0", "Ir -1.929 -1.929 0", "Ir 1.929 0 1.929", "Ir 0 -1.929 1.929", "Ir -1.929 0 -1.929", "Ir 0 1.929 -1.929", "Ir 0 1.929 1.929", "Ir -1.929 0 1.929", "Ir -1.929 1.929 0", "Ir 0 -1.929 -1.929", "Ir 1.929 0 -1.929", "Ir 1.929 -1.929 0", "Ir 0 0 3.827", "Ir 0 3.827 0", "Ir -3.827 0 0", "Ir 3.827 0 0", "Ir 0 -3.827 0", "Ir 0 0 -3.827"]}}, "run_times": ["r²SCAN relaxation of the perfect crystal in our DFT code (1 atoms): 4 s on 8 vCPUs (AMD EPYC).", "r²SCAN relaxations from several starts, without symmetry, in our DFT code (64 atoms): 507 s on 16 vCPUs (AMD EPYC).", "r²SCAN search for lower electronic states in our DFT code (64 atoms): 427 s on 16 vCPUs (AMD EPYC).", "PBEsol stresses of the perfect crystal, for its volume, in our DFT code (1 atoms): 7 s on 8 vCPUs (AMD EPYC).", "PBEsol search for lower electronic states in our DFT code (64 atoms): 166 s on 16 vCPUs (AMD EPYC).", "RPBE stresses of the perfect crystal, for its volume, in our DFT code (1 atoms): 7 s on 8 vCPUs (AMD EPYC).", "RPBE search for lower electronic states in our DFT code (64 atoms): 167 s on 16 vCPUs (AMD EPYC).", "r²SCAN relaxation in our DFT code (216 atoms): 140 s on 16 vCPUs (AMD EPYC).", "r²SCAN residual resistivity in our DFT code, 3 runs (64 to 216 atoms): 47 to 624 s each on 16 vCPUs (AMD EPYC).", "PBEsol residual resistivity in our DFT code (216 atoms): 320 s on 16 vCPUs (AMD EPYC).", "RPBE residual resistivity in our DFT code (216 atoms): 378 s on 16 vCPUs (AMD EPYC).", "LAK stresses of the perfect crystal, for its volume, in our DFT code (1 atoms): 8 s on 8 vCPUs (AMD EPYC).", "LAK residual resistivity in our DFT code (216 atoms): 378 s on 16 vCPUs (AMD EPYC).", "r²SCAN+SOC residual resistivity in our DFT code (64 atoms): 285 s on 16 vCPUs (AMD EPYC).", "r²SCAN single point on the perfect supercell in our DFT code, 2 runs (64 to 216 atoms): 8 to 52 s each on 16 vCPUs (AMD EPYC).", "PBEsol single point on the perfect supercell in our DFT code (216 atoms): 41 s on 16 vCPUs (AMD EPYC).", "RPBE single point on the perfect supercell in our DFT code (216 atoms): 55 s on 16 vCPUs (AMD EPYC).", "r²SCAN stresses of the perfect crystal, for its volume, in our DFT code (1 atoms): 6 s on 8 vCPUs (AMD EPYC)."]}